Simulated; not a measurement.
{"material": "AlN with La on 16.7% of the cation sites, as a (0001) film at 0% biaxial strain", "series": ["AlN with 8 X on cation sites, in a cell of 48 formula units, as a film at 0% strain: the element X changes", "AlN with n La on cation sites, in a cell of 48 formula units, as a film at 0% strain: the number n changes", "Wurtzites with 8 La on cation sites, in a cell of 48 formula units, as a film at 0% strain: the host changes", "AlN with 8 La on cation sites, in a cell of 48 formula units, as a film: the strain changes"], "method": "Plane-wave PAW DFT in our DFT code, with static nuclei, in a neutral periodic cell of 48 formula units, Al40La8N48. Structures were searched with the learned potential PET-MAD, which also proposed the steps, and relaxed on r²SCAN+rVV10's forces at the k-point (¼, ¼, ¼). Values in r²SCAN, PBEsol and LDA are each relaxed again in that functional, on its own lattice, and HSE06's are single points on the r²SCAN+rVV10 structures. Energies, gaps and charges are taken on four k-points that include Γ, after a search for lower electronic states, which also tries spin in the main method, and in the others if the gap is narrow. A gap is between the last filled and the first empty level there, a defect's included. The smooth cutoff is centred at 570 eV, or 510 eV in HSE06. The film is a bulk cell with no surfaces, whose plane is held at this strain from the same composition's stress-free wurtzite phase (positive is tensile). Its height is free. The cations are in one fixed quasi-random arrangement. Coordinations are Hoppe's effective ones, with their weighted bond lengths. The dopants' and vacancies' sites aren't searched again in the reversed state, so it can differ in energy. Uniform reversal is a climbing elastic band on which the columns of atoms along c are held in step. The atoms are otherwise free. A barrier is its top over the starting state. That top wasn't tested for a second unstable direction, so a lower way may lie beside it. The polarisation is half the charge that a reversal moves along c, by Berry phases. Those phases, and the images' and the reversed state's energies, are at (¼, ¼, ¼). The steepest slope is the field along c at which the band's own path would run downhill throughout. Nothing is relaxed in a field, so it only estimates the intrinsic coercive field. Real films switch by nuclei and moving walls, at lower fields. The free path holds no atoms, and its barrier depends on the cell's size. It was searched with PET-MAD, on which its way between the saddles rests. The other methods have only the saddle that is highest in the main one.", "known_errors": ["The checks against measurements give mean differences, for r²SCAN+rVV10 unless another method is named. Our marks were set beforehand. A value's is in brackets, and changes between compositions or stresses have to be within 50% of their size, with 80% going the right way.", "The polarisation, against the remanent one of AlScN, AlBN, AlYN, AlGdN, GaScN and ZnMgO films: 7% off on 15 values (mark 10%); the changes are 37% off; 6 of 6 go the right way. This met our marks.", "The steepest slope of a uniform reversal's energy against its polarisation, in stress-free cells, against alloy films' coercive fields: 4.0 times as large on 9 values (mark 50%). This missed our marks. In clamped AlScN it's 6 times. Films switch by nuclei and moving walls.", "That slope's relative changes, against those of coercive fields: the changes are 39% off; 12 of 14 go the right way. This met our marks.", "Barriers have no measured values. Other dopants weren't checked, nor the effects of vacancies.", "VASP's r²SCAN+rVV10 differs by 1% on 6 barriers (of 228 meV per formula unit on average).", "In undoped crystals, on 24 barriers (of 409 meV per formula unit on average), the differences from the RPA are 3% for r²SCAN+rVV10, 4% for r²SCAN, 8% for PBEsol, 4% for LDA and 2% for HSE06.", "The free path is searched twice, the second time harder, and the lower sound one is kept. ", "Our DFT code warns that the Berry phases' mesh is coarse, but 2×2×4 k-points changed 7 polarisations by 0.2% at most.", "Another quasi-random arrangement of the dopants changed 12 uniform barriers by 4% on average, and 19 meV per formula unit at most."], "starting_state": {"r²SCAN+rVV10": {"a_A": 3.245, "c_A": 5.192, "c_over_a": 1.6, "mean_u": 0.3824, "least_and_most_buckling_of_a_column_A": [0.11, 0.79], "volume_per_cation_site_A3": 23.68, "by_element": {"Al": {"coordination": 3.9, "bond_A": 1.915, "bader_charge_e": 2.48}, "La": {"coordination": 4.1, "bond_A": 2.339, "bader_charge_e": 1.81}, "N": {"coordination": 3.5, "bond_A": 1.924, "bader_charge_e": -2.37}}, "mean_stress_in_the_plane_GPa": 0.0}, "gap_eV": {"r²SCAN+rVV10": 2.82, "HSE06": 3.62}}, "uniform_reversal": {"by the layered hexagonal structure": {"motion": "Each buckled layer flattens, and buckles the other way.", "barrier_meV_per_formula_unit": {"r²SCAN+rVV10": 436.2, "r²SCAN": 428.6, "PBEsol": 410.4, "LDA": 424.4, "HSE06": 431.5}, "polarisation_uC_per_cm2": {"r²SCAN+rVV10": 122.3, "r²SCAN": 121.9, "PBEsol": 121.1, "LDA": 123.1}, "steepest_slope_as_a_field_there_and_back_MV_per_cm": {"r²SCAN+rVV10": [42.7, 41.1], "r²SCAN": [41.4, 40.9], "PBEsol": [38.8, 37.3], "LDA": [40.8, 39.2]}, "reversed_state's_energy_meV_per_formula_unit": {"r²SCAN+rVV10": 11.2, "r²SCAN": 11.1, "PBEsol": 10.5, "LDA": 10.9}, "r²SCAN+rVV10": {"anions'_mean_travel_against_the_cations_A": 1.221, "effective_charge_of_an_anion_over_that_travel_e": -2.96, "images": {"charge_switched_uC_per_cm2": [0.0, 1.0, 5.1, 20.3, 48.9, 86.8, 127.7, 166.7, 201.7, 227.9, 241.2, 244.3, 244.6], "energy_meV_per_formula_unit": [0.0, 4.3, 28.6, 116.5, 279.9, 405.5, 436.5, 393.8, 254.4, 103.3, 31.1, 13.5, 11.2], "largest_force_left_eV_per_A": 0.07}}, "top": {"r²SCAN+rVV10": {"a_A": 3.245, "c_A": 5.187, "c_over_a": 1.598, "mean_u": 0.5056, "least_and_most_buckling_of_a_column_A": [-0.05, 0.0], "volume_per_cation_site_A3": 23.65, "by_element": {"Al": {"coordination": 3.5, "bond_A": 1.858, "bader_charge_e": 2.48}, "La": {"coordination": 3.7, "bond_A": 2.317, "bader_charge_e": 1.81}, "N": {"coordination": 3.0, "bond_A": 1.859, "bader_charge_e": -2.37}}, "mean_stress_in_the_plane_GPa": -11.5}, "gap_eV": {"r²SCAN+rVV10": 2.15, "HSE06": 2.88}}}}, "lowest_free_path_found": {"search": "PET-MAD relaxed 10 paths, towards 1 reversed state. The one that was kept, by its r²SCAN+rVV10 top, began as the route by the layered hexagonal structure, taken by single columns. It has 18 high summits in PET-MAD, of which r²SCAN+rVV10 refined 1.", "barrier_meV_per_formula_unit": {"r²SCAN+rVV10": 44.3, "r²SCAN": 40.5, "PBEsol": 44.7, "LDA": 46.6, "HSE06": 40.4}, "r²SCAN+rVV10": {"barrier_eV_per_cell": 2.13, "barrier_over_the_lowest_uniform_one": 0.1, "columns_at_the_top": {"under a fifth of the way": 5, "on their way": 1, "over four fifths of the way": 18}}, "top": {"r²SCAN+rVV10": {"a_A": 3.245, "c_A": 5.269, "c_over_a": 1.624, "mean_u": 0.5538, "least_and_most_buckling_of_a_column_A": [-0.79, 0.84], "volume_per_cation_site_A3": 24.03, "by_element": {"Al": {"coordination": 3.9, "bond_A": 1.906, "bader_charge_e": 2.48}, "La": {"coordination": 4.3, "bond_A": 2.369, "bader_charge_e": 1.83}, "N": {"coordination": 3.4, "bond_A": 1.912, "bader_charge_e": -2.37}}, "mean_stress_in_the_plane_GPa": -0.7}, "gap_eV": {"r²SCAN+rVV10": 2.64, "HSE06": 3.4}}}, "changes": {"from": "AlN with La on 16.7% of the cation sites, stress-free", "the barrier to uniform reversal by the layered hexagonal structure, in meV per formula unit": {"r²SCAN+rVV10": 104.1, "r²SCAN": 91.3, "PBEsol": 132.8, "LDA": 140.4, "HSE06": 106.8, "methods_agree_on_the_sign": "yes"}, "the barrier on the lowest free path found, in meV per formula unit": {"r²SCAN+rVV10": 0.2, "r²SCAN": 0.1, "PBEsol": 0.2, "LDA": 0.3, "HSE06": 0.3, "methods_agree_on_the_sign": "too close to tell"}, "the polarisation that reverses by the layered hexagonal structure, in μC/cm²": {"r²SCAN+rVV10": 0.0, "r²SCAN": 0.0, "PBEsol": 0.0, "LDA": 0.0, "methods_agree_on_the_sign": "too close to tell"}}, "r²SCAN+rVV10_structure_at_the_top_by_the_layered_hexagonal_structure": {"cell_A": [[9.736, 0.0, 0.0], [0.0, 11.242, 0.0], [0.0, 0.0, 10.373]], "fractional_positions": {"Al": "0.9885 0.9988 0.9357; 0.1534 0.2383 0.9492; 0.0009 0.1654 0.2172; 0.1723 0.4159 0.1457; 0.9921 0.0021 0.5218; 0.1427 0.2499 0.4874; 0.9903 0.1642 0.7383; 0.1649 0.3978 0.7612; 0.0006 0.4956 0.9258; 0.1562 0.7556 0.9597; 0.0188 0.6857 0.2068; 0.1574 0.9395 0.1669; 0.9872 0.4996 0.5359; 0.1527 0.7533 0.4605; 0.9865 0.6730 0.7478; 0.1569 0.9242 0.7615; 0.3294 0.9981 0.9516; 0.5052 0.2431 0.9708; 0.3237 0.1785 0.1648; 0.5180 0.3995 0.1676; 0.5060 0.2557 0.4516; 0.3269 0.1586 0.7626; 0.3475 0.4888 0.9671; 0.4896 0.7379 0.9104; 0.4956 0.9555 0.2264; 0.5085 0.7558 0.5080; 0.5003 0.9202 0.7172; 0.8354 0.2540 0.9435; 0.6793 0.1688 0.1859; 0.6659 0.0109 0.4846; 0.8209 0.2485 0.5264; 0.6682 0.1466 0.7760; 0.8355 0.4188 0.7364; 0.6782 0.5024 0.9635; 0.8389 0.7379 0.9671; 0.8537 0.9305 0.2809; 0.6690 0.5034 0.4698; 0.8474 0.7480 0.4964; 0.6794 0.6703 0.7214; 0.8258 0.9136 0.6931", "La": "0.3200 0.0102 0.4700; 0.5272 0.3935 0.7009; 0.3368 0.6730 0.2019; 0.2955 0.4741 0.4082; 0.2983 0.6561 0.6967; 0.6639 0.9571 0.0025; 0.8742 0.4240 0.2522; 0.6743 0.6822 0.2245", "N": "0.0076 0.0103 0.2340; 0.1536 0.2558 0.1856; 0.9884 0.1636 0.5206; 0.0961 0.3969 0.4630; 0.9876 0.9981 0.7292; 0.1595 0.2368 0.7562; 0.9874 0.1606 0.9410; 0.1653 0.4102 0.9532; 0.0813 0.5364 0.2302; 0.1519 0.7807 0.1506; 0.0125 0.6572 0.5090; 0.1283 0.9062 0.4787; 0.0083 0.4977 0.7384; 0.1296 0.7689 0.7762; 0.9920 0.6533 0.9517; 0.1598 0.9363 0.9575; 0.3255 0.0183 0.2029; 0.5045 0.2351 0.1656; 0.3247 0.2246 0.4652; 0.5305 0.4126 0.4202; 0.3193 0.9996 0.7233; 0.4998 0.2073 0.7617; 0.3264 0.1640 0.9674; 0.5126 0.4085 0.9519; 0.3484 0.4623 0.1611; 0.5036 0.8045 0.2076; 0.3328 0.6992 0.4589; 0.5229 0.9159 0.5269; 0.3186 0.4622 0.7134; 0.5154 0.7471 0.7177; 0.3296 0.6539 0.9496; 0.4624 0.8957 0.9242; 0.6741 0.0110 0.2499; 0.8380 0.2333 0.2367; 0.6573 0.1725 0.4940; 0.8166 0.4197 0.5312; 0.6743 0.9906 0.7413; 0.8201 0.2502 0.7380; 0.6792 0.1700 0.9741; 0.8484 0.4124 0.9614; 0.6706 0.4872 0.1641; 0.8794 0.7670 0.2802; 0.6700 0.6643 0.4829; 0.8285 0.9241 0.4928; 0.6999 0.5208 0.7743; 0.8350 0.7521 0.6889; 0.6641 0.6837 0.9657; 0.8721 0.8889 0.9873"}}, "run_times": ["one route's r²SCAN+rVV10 relaxations and elastic bands in our DFT code, with starts and steps from PET-MAD (96 atoms): 764 s on 8 vCPUs (Intel Xeon).", "a search for paths with PET-MAD, and its r²SCAN+rVV10 saddles in our DFT code, 2 runs (96 atoms): 1,998 to 4,673 s each on 16 vCPUs (Intel Xeon).", "r²SCAN+rVV10 single points in our DFT code, with a search for lower electronic states and Bader charges (96 atoms): 692 s on 8 vCPUs (Intel Xeon).", "the phases, bands and saddle relaxed again in r²SCAN, in our DFT code, with steps from PET-MAD (96 atoms): 963 s on 8 vCPUs (Intel Xeon).", "r²SCAN single points in our DFT code, with a search for lower electronic states (96 atoms): 219 s on 8 vCPUs (Intel Xeon).", "the phases, bands and saddle relaxed again in PBEsol, in our DFT code, with steps from PET-MAD (96 atoms): 573 s on 8 vCPUs (Intel Xeon).", "PBEsol single points in our DFT code, with a search for lower electronic states (96 atoms): 44 s on 8 vCPUs (AMD EPYC).", "the phases, bands and saddle relaxed again in LDA, in our DFT code, with steps from PET-MAD (96 atoms): 912 s on 8 vCPUs (Intel Xeon).", "LDA single points in our DFT code, with a search for lower electronic states (96 atoms): 164 s on 8 vCPUs (Intel Xeon).", "HSE06 single points in our DFT code, with a search for lower electronic states (96 atoms): 1,018 s on 16 vCPUs (Intel Xeon).", "r²SCAN+rVV10 single points in our DFT code, with a search for lower electronic states and Berry phases (96 atoms): 213 s on 8 vCPUs (Intel Xeon).", "r²SCAN single points in our DFT code, with a search for lower electronic states and Berry phases (96 atoms): 606 s on 8 vCPUs (Intel Xeon).", "PBEsol single points in our DFT code, with a search for lower electronic states and Berry phases (96 atoms): 380 s on 8 vCPUs (Intel Xeon).", "LDA single points in our DFT code, with a search for lower electronic states and Berry phases (96 atoms): 137 s on 8 vCPUs (Intel Xeon)."]}